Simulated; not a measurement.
{"formula": "TiPdZn2", "space_group": "F-43m", "property": "plasma frequency and Fermi velocity", "method": {"name": "r²SCAN", "program": "The DFT code and BoltzTraP2 26.3.1", "known_error": "In our tests on 28 metals, its plasma frequencies missed the measured ones by 13% in the median and were mostly too high, most of all in the magnets Fe and FeSn, at 1.7 and 2.6 times the measured."}, "notes": ["BoltzTraP2 interpolated the bands from 120 irreducible k-points. The sums over the Fermi surface are at 300 K, without spin–orbit coupling. The plasma frequency is Drude's, unscreened. All electrons are taken to have one mean free path λ, which isn't calculated. Correlations that make electrons heavier are left out."], "caution": "The crystal's structure or ground state is in some doubt; see the notes after the results.", "structure": {"cell": {"a": 6.142}, "sites": [["Ti", "4a", 0, 0, 0], ["Pd", "4c", 0.25, 0.25, 0.25], ["Zn", "4b", 0.5, 0.5, 0.5], ["Zn", "4d", 0.75, 0.75, 0.75]], "relaxed_in": "r²SCAN", "starting_structure": "a calculated one from the Open Quantum Materials Database"}, "values": {"plasma_frequency_eV": 3.18, "rms_fermi_velocity_1e5_m_per_s": 3.4, "resistivity_times_mean_free_path_1e-16_ohm_m2": 18.6}, "ground_state": {"method": "r²SCAN", "program": "dft", "energy_above_hull_meV_per_atom": 36, "magnetic_order": "none"}, "notes_on_the_results": {"notes": ["On their own k-mesh, these sums have 0.48 states per eV and atom at the Fermi level.", "The remaining notes are on the crystal's structure and ground state.", "Learned potentials relaxed some other structures of this formula and put them higher, and DFT didn't calculate them, so one may still be lower."]}, "run_times": {"this_property": ["r²SCAN single point with band energies, 3 runs (4 atoms, 9×9×9 k-mesh): from 6 s (bands at 56 k-points) to 15 s (bands at 320 k-points) on 4 vCPUs (AMD EPYC), summing to 28 s.", "BoltzTraP2, band interpolation and Boltzmann transport, 2 runs (4 atoms, 3 bands): 7 s (56 irreducible k-points) and 8 s (120 irreducible k-points) on 4 vCPUs (AMD EPYC).", "Together these used 2.9 vCPU-minutes."]}}